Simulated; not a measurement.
{"formula": "CoMnTeO6", "space_group": "P4_2nm", "property": "electric field gradients and quadrupole couplings", "method": {"name": "r²SCAN+U (U = 2.3 eV on Co and 1.7 eV on Mn)", "program": "dft", "known_error": "In our tests on 74 crystals, none a known magnet or with a U, 83 quadrupole couplings lay typically 10% from the measured ones, but small ones can be far off, and in four salts with nearly degenerate d orbitals Fe's Mössbauer splittings were mostly 1.6 to 3 times too large."}, "notes": ["The gradients are for atoms at rest. Vzz is the tensor's principal value of largest size. A coupling is the size of eQVzz/h, for the isotope's tabulated quadrupole moment Q (Stone, IAEA, INDC(NDS)-0833, 2021). A site's number counts its element's sites in the structure's order.", "Spin–orbit coupling is left out, which can move the gradients at and beside Te. In our tests it moved some heavy elements' by next to nothing, and Bi's in Bi₂Se₃ by over half.", "The gradients are those of the magnetic state, whose order, uneven filling of the orbitals or slight distortion can give a site a gradient or an asymmetry that the structure's symmetry forbids. Where it makes a site's atoms differ, the largest is given. An NQR line leaves out the hyperfine field of that order, which would split it.", "The remaining notes are on the crystal's structure and ground state.", "In our tests on oxides, the gap in r²SCAN with a U missed measured ones by 0.5 eV on average, and was about as often too wide as too narrow.", "r²SCAN+U can choose the wrong magnetic order, or give one to a crystal that really has none."], "caution": "Some of these results are doubtful; see the notes after them.", "structure": {"cell": {"a": 4.555, "c": 9.032}, "sites": [["Co", "2a", 0, 0, 0], ["Mn", "2a", 0, 0, 0.3306], ["Te", "2a", 0, 0, 0.6674], ["O", "4c", 0.2012, 0.2012, 0.8258], ["O", "4c", 0.1997, 0.1997, 0.1737], ["O", "4c", 0.1871, 0.1871, 0.4979]], "relaxed_in": "r²SCAN+U (U = 2.3 eV on Co and 1.7 eV on Mn)", "starting_structure": "a calculated one from the Alexandria database"}, "values": {"sites": {"Co": {"Vzz_1e21_V_per_m2": -11.5, "asymmetry": 0.19, "Vzz_axis": "along c", "isotope": "59Co", "quadrupole_coupling_size_MHz": 117, "highest_NQR_line_MHz": 25.0}, "Mn": {"Vzz_1e21_V_per_m2": -0.76, "asymmetry": 0.26, "isotope": "55Mn", "quadrupole_coupling_size_MHz": 6.07, "highest_NQR_line_MHz": 1.8}, "Te": {"Vzz_1e21_V_per_m2": -1.54, "asymmetry": 0.67}, "O1": {"Vzz_1e21_V_per_m2": -13.2, "asymmetry": 0.91, "isotope": "17O", "quadrupole_coupling_size_MHz": 8.15, "highest_NQR_line_MHz": 2.19}, "O2": {"Vzz_1e21_V_per_m2": 12.3, "asymmetry": 0.92, "isotope": "17O", "quadrupole_coupling_size_MHz": 7.6, "highest_NQR_line_MHz": 2.04}, "O3": {"Vzz_1e21_V_per_m2": -12.0, "asymmetry": 0.65, "isotope": "17O", "quadrupole_coupling_size_MHz": 7.43, "highest_NQR_line_MHz": 2.08}}}, "ground_state": {"method": "r²SCAN+U", "program": "dft", "energy_above_hull_meV_per_atom": 0, "magnetic_order": "ferromagnetic"}, "notes_on_the_results": {"notes": ["By Löwdin's projections, Co's d orbitals hold 7.18 electrons, and dxy + dx²−y² − (dxz + dyz)/2 − dz² is −0.40, with z along the axis of Vzz. These counts move charge from anions to cations, so they compare only between sites with like neighbours, and to about 0.03 electron. A positive imbalance makes Vzz more positive, but uneven p orbitals, which aren't counted, often outweigh it.", "Where the asymmetry is near 1, Vzz's sign and axis say little.", "The remaining notes are on the crystal's structure and ground state.", "The gap depends on the magnetic order: on the k-points of the final runs in r²SCAN+U, an order with opposed spins at +15.7 meV per Co or Mn atom has a gap about 0.5 eV wider than the given order's.", "The electrons with a U may settle in several states, and this is the lowest that a search found in this cell."]}, "run_times": {"this_property": ["r²SCAN+U single point with electric field gradients (18 atoms, 256 k-points, spin-polarised): 38 s on 16 vCPUs (AMD EPYC).", "r²SCAN+U single point (18 atoms, 256 k-points, spin-polarised): 36 s on 16 vCPUs (AMD EPYC).", "Together these used 20 vCPU-minutes."]}}